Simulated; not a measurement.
{"property": "adsorption energy", "adsorbate": "SF6", "adsorbate_name": "sulfur hexafluoride", "adsorbate_formula": "F6S", "surface": "bare Ta(110)", "series": ["Adsorption of fluorinating gases on bare Ta(110), changing the gas", "Adsorption of the compounds MF6 on bare Ta(110), changing the central atom M", "Adsorption of SF6 on the close-packed faces of bare metals, changing the metal"], "definition": "The energy of the slab with one adsorbate, less those of the relaxed clean slab and the free adsorbate, so that a negative one means binding. It has no zero-point, thermal or spin–orbit term.", "method": "Plane-wave PAW DFT, with a dipole correction and Gaussian smearing of 0.2 eV, extrapolated to none. r²SCAN+rVV10 relaxed the slabs at a cutoff of 570 eV with a shifted 3×3 mesh. rev-vdW-DF2 and vdW-DF2 each relaxed the lowest structure and its references again, with no search of its own (so a looser form may be lower in it) and with the slab scaled to its own lattice, at 510 eV (570 for vdW-DF2). The free adsorbate is in a box, at Γ with 0.01 eV of smearing. The DFT code's cutoffs are the middle of a smooth edge, and its single points have its search for lower electronic states. The slab's runs have no spin.", "slab": "The slab was cut from the bulk crystal, with 4 atomic layers. The lowest 2 are held at the bulk's places. Its cell has 64 Ta, and one adsorbate on one side, which is 0.81 per nm².", "search": "The learned potential PET-MAD with D3 and another learned potential proposed poses from 240 starts and 48 further moves. DFT took a few steps in 12 trials, and went on to relax 5. The search was for the whole molecule, and didn't look for its reactions, whose products may lie much lower. Starts were put in contact, so a barrier may lie between the gas and a structure here.", "known_errors": "Against 16 measured energies of NH₃ and small organic molecules on Cu, Ag, Au and Pt, r²SCAN+rVV10 failed our check. It missed them by 0.22 eV on average (31% of their mean), always binding too strongly, and changes between like cases by 0.22 eV (42%). The other methods' errors in the energies were 11% in rev-vdW-DF2, 34% in vdW-DF2 and 55% in RPBE (4 cases). None of those adsorbates had F. Against the RPA on its own structures, on Cu, Ru, Mo and TiN, r²SCAN+rVV10 bound molecules more strongly by 0.42 eV on average (44%, in 38 cases), and atoms and radicals by 0.45 eV (12%, in 17). rev-vdW-DF2 did so by 21% and 13%. In 70 random cases, two searches that were at least as thorough as this one differed by over 0.05 eV in five (by up to 1.2 eV, or about 50%), and in a sixth only one of them found a minimum with the molecule whole. So a lower structure is missed in a few per cent or more. In 25 cases, 1.3 to 2 times the area moved the energy by 0.02 eV on average (1%), and 0.19 at most. On ten metallic faces two more held layers moved CO's and O's energies by 0.06 eV on average (2%), and by 0.13 at most.", "adsorption_energy_eV": {"r²SCAN+rVV10": -0.23, "rev-vdW-DF2": -0.19, "vdW-DF2": null}, "why_null": {"vdW-DF2": "It didn't keep this form in that functional. It is split into F3S (with no bond to the surface) and 3 × F (bonded to the surface's Ta). Within the adsorbate 3 S–F bonds opened."}, "agreement": "The 2 functionals agree on the sign. They span 0.04 eV, or 17% of r²SCAN+rVV10's value.", "lower_product_from_another_start": {"about": "So in r²SCAN+rVV10 the whole adsorbate is at best metastable. The barrier to this wasn't calculated and may be high, and other products may lie lower.", "binding": "It is split into FS (bonded to the surface's Ta) and 5 × F (bonded to the surface's Ta). Within the adsorbate 5 S–F bonds opened.", "energy_from_the_same_zero_eV": {"r²SCAN+rVV10": -16.81, "rev-vdW-DF2": -15.52, "vdW-DF2": null}, "why_null": {"vdW-DF2": "It didn't keep this form in that functional. It is split into S (bonded to the surface's Ta) and 6 × F (bonded to the surface's Ta). Within the adsorbate 6 S–F bonds opened."}}, "in_r²SCAN+rVV10": {"geometry": {"about": "A bond here is a distance within 0.4 Å of the sum of two covalent radii, or 0.3 Å with H.", "binding": "No atom of it is within bonding distance of the surface, and it has no ordinary hydrogen bond.", "pair_that_comes_nearest_to_a_bond_ang": {"adsorbate F to surface Ta": 3.43}, "height_of_its_lowest_F_over_the_outermost_Ta_ang": 3.42, "its_most_changed_bonds_free_and_adsorbed_ang": {"S–F": [[1.574, 1.582], [1.574, 1.58], [1.574, 1.579], [1.574, 1.572]]}, "largest_move_in_the_slab_but_for_H_ang": {"Ta": 0.01}, "shortest_distance_to_its_periodic_images_ang": 9.19}, "parts_of_the_energy_eV": {"straining_the_slab": 0.0, "straining_the_adsorbate": 0.0, "joining_the_two_in_those_shapes": -0.23}, "rVV10's_term_within_the_whole_eV": -0.2, "bader_charges_e": {"net_on_the_adsorbate's_atoms": -0.08}, "dipole_of_the_free_adsorbate_debye": 0.0, "work_function_clean_and_covered_eV": [4.98, 4.85], "d_band_centre_of_the_clean_site_from_the_fermi_level_eV": {"Ta": 1.24}, "structure": {"about": "In Å, from the slab's nearest atom, with z along the outward normal.", "cell_ang": [[11.41, 0.0, 0.0], [-3.803, 10.757, 0.0], [0.0, 0.0, 28.0]], "adsorbate": ["S 1.23 -0.92 4.41", "F 0.23 -0.20 3.42", "F 1.30 0.39 5.28", "F 2.44 -0.41 3.55", "F 0.01 -1.43 5.27", "F 1.15 -2.22 3.53", "F 2.22 -1.63 5.39"], "nearest_atoms_of_the_slab": ["Ta 0.00 0.00 0.00", "Ta 0.96 -2.70 0.00", "Ta 2.86 0.00 0.00", "Ta 3.81 -2.69 0.00", "Ta -2.85 0.00 0.00", "Ta -0.95 2.69 0.00", "Ta -1.90 -2.69 0.00", "Ta 1.91 2.69 0.00", "Ta 1.91 -5.38 0.00", "Ta 5.71 0.00 0.00"]}}, "as_the_other_functionals_relaxed_it": {"rev-vdW-DF2": {"lattice_longer_by_percent": 0.2, "distance_from_its_F_to_Ta_ang": 3.4}}, "orbital_levels_from_the_vacuum_eV": {"about": "An empty level within 1.2 eV of the vacuum is left out.", "r²SCAN+rVV10": {"free_adsorbate": {"highest_filled": -10.69, "lowest_empty": -2.46}}}, "runs_below": "They are those on the slab with its adsorbate, and any that ran out of memory. The references' had like inputs, and are left out with their warnings. The first steps were stopped after six on purpose, which the DFT code can call a failure.", "run_times": ["relaxations with a learned potential, and not DFT (71 atoms): 35 s on one shared H100.", "search for poses with the learned potential PET-MAD-S 1.6.0 and D3 (71 atoms): 390 s on 16 vCPUs (Intel Xeon).", "run in the DFT code that needed more memory, 18 runs: 132 to 841 s each on 8 vCPUs (AMD EPYC, Intel Xeon).", "r²SCAN+rVV10 first steps from several poses in the DFT code, 4 runs (71 atoms): 833 to 3,677 s each on 16 vCPUs (AMD EPYC, Intel Xeon).", "r²SCAN+rVV10 relaxation, 5 runs (71 atoms): 136 to 3,040 s each on 16 vCPUs (AMD EPYC, Intel Xeon).", "r²SCAN+rVV10 single point, 5 runs (71 atoms): 324 to 1,065 s each on 16 vCPUs (AMD EPYC, Intel Xeon).", "rev-vdW-DF2 relaxation, 2 runs (71 atoms): 469 to 1,574 s each on 16 vCPUs (Intel Xeon).", "rev-vdW-DF2 single point, 2 runs (71 atoms): 177 to 254 s each on 16 vCPUs (AMD EPYC, Intel Xeon).", "vdW-DF2 relaxation, 3 runs (71 atoms): 280 to 6,368 s each on 16 vCPUs (AMD EPYC, Intel Xeon).", "vdW-DF2 single point, 2 runs (71 atoms): 258 to 262 s each on 16 vCPUs (AMD EPYC, Intel Xeon)."]}